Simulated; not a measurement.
{"formula": "Sm(IO3)3", "space_group": "P2_1/c", "property": "elastic stiffness", "method": {"name": "r²SCAN, from the stresses under strains of about 1% with the atoms relaxed, at 0 K", "program": "our DFT code", "known_error": "In our tests of r²SCAN on semiconductors and insulators without moments, the bulk modulus was typically 6% from the measured one (167 crystals), and the shear modulus 4%, mostly too high (57)."}, "notes": ["The constants are the independent ones, in Voigt's notation, with x along a and y in the plane of a and b.", "The first three moduli are a polycrystal's, as Hill's means of Reuss's and Voigt's bounds, and they give the sound speeds and the Debye temperature. The hydrostatic bulk modulus is a single crystal's, in the limit of zero pressure. The minimum conductivity is Cahill's estimate of what vibrations alone would carry in the same solid fully disordered, at high temperature, and isn't the crystal's.", "An elastically stable crystal can still have unstable vibrations.", "With 4f held in the core, any softening from those electrons' order or their response to a strain is left out. In our tests on 19 such crystals of trivalent lanthanides, eight of them elements, the bulk modulus was typically 4% from the measured one.", "The values leave out spin–orbit coupling.", "The remaining notes are on the crystal's structure and ground state.", "Sm is calculated as trivalent, with its 4f electrons held in the core, so their moment and levels are left out. Its PAW file is pslibrary's, regenerated with an added f projector that was set by agreement with VASP.", "Sm's empty 4f level may really lie below the conduction band, and narrow the gap.", "The gap in r²SCAN is usually too narrow, unless a real 4f level lies inside it.", "The ground state's values with spin–orbit coupling are our DFT code's without it, plus the changes that VASP finds in r²SCAN, since our DFT code can't add it with our PAW files that hold 4f electrons in the core."], "structure": {"cell": {"a": 7.205, "b": 8.596, "c": 13.499, "beta": 99.6}, "sites": [["Sm", "4e", 0.1736, 0.2433, 0.1444], ["I", "4e", 0.1692, 0.7061, 0.112], ["I", "4e", 0.2681, 0.0223, 0.8904], ["I", "4e", 0.3282, 0.544, 0.8578], ["O", "4e", 0.0224, 0.5232, 0.3873], ["O", "4e", 0.0283, 0.1691, 0.4864], ["O", "4e", 0.1478, 0.6919, 0.825], ["O", "4e", 0.1586, 0.5274, 0.1824], ["O", "4e", 0.233, 0.2086, 0.8256], ["O", "4e", 0.3207, 0.0792, 0.0205], ["O", "4e", 0.338, 0.0285, 0.2327], ["O", "4e", 0.3627, 0.6641, 0.0466], ["O", "4e", 0.4745, 0.1727, 0.6354]], "relaxed_in": "r²SCAN", "starting_structure": "a calculated one from the Materials Project"}, "values": {"bulk_modulus_GPa": 33.0, "shear_modulus_GPa": 20.0, "young_modulus_GPa": 49.9, "poisson_ratio": 0.25, "elastically_stable": true, "elastic_constants_GPa": {"C11": 72.3, "C12": 26.5, "C13": 15.9, "C22": 52.5, "C23": 9.7, "C33": 81.0, "C44": 19.2, "C55": 16.1, "C66": 20.0, "C15": 1.1, "C25": -8.0, "C35": -5.8, "C46": -0.2}, "density_g_per_cm3": 5.44, "hydrostatic_bulk_modulus_GPa": 31.5, "bulk_modulus_bounds_GPa": [31.5, 34.4], "shear_modulus_bounds_GPa": [18.7, 21.3], "universal_anisotropy_index": 0.79, "bulk_over_shear_modulus": 1.65, "young_moduli_along_x_y_z_GPa": [55.1, 38.4, 75.2], "linear_compressibilities_along_x_y_z_per_TPa": [5.53, 16.1, 10.1], "longitudinal_sound_speed_km_per_s": 3.31, "transverse_sound_speed_km_per_s": 1.92, "mean_sound_speed_km_per_s": 2.13, "debye_temperature_K": 252, "minimum_lattice_thermal_conductivity_W_per_m_K": 0.63}, "measured": ["Measured on Sm(IO3)3 (phase not stated): density 5.58 g/cm³ (calculated X-ray density)."], "ground_state": {"method": "r²SCAN", "program": "our DFT code", "energy_above_hull_meV_per_atom": 6, "magnetic_order_without_4f_moments": "none"}, "notes_on_the_results": {"notes": ["The remaining notes are on the crystal's structure and ground state.", "The crystal lies 6 meV per atom above another structure of this formula, one built by analogy with a form of PrI₃O₉, in space group P2_1/c too but with its atoms arranged differently."]}, "run_times": {"this_property": ["Our DFT code, r²SCAN relaxation in a fixed cell for the elastic constants (52 atoms, 24 k-points, 6 steps): 6 s on one H100 GPU.", "Our DFT code, r²SCAN relaxation in a fixed cell for the elastic constants, 2 runs (52 atoms, 24 k-points, 7 steps): 3.2 to 3.5 min each on 4 vCPUs (Intel Xeon 6975P-C).", "Our DFT code, r²SCAN relaxation in a fixed cell for the elastic constants, 6 runs (52 atoms, 24 k-points): from 34 s (3 steps) to 2.6 min (7 steps) on 16 vCPUs, summing to 8.6 min.", "Together these used 2.7 vCPU-hours and 6 s of an H100."]}}